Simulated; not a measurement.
{"formula": "MnFeP4O12", "space_group": "C2/c", "property": "lattice thermal conductivity", "of": {"temperature_K": 300}, "method": {"name": "the phonons' Boltzmann equation with three-phonon, four-phonon and isotope scattering but none by spins, and wave-like tunnelling between branches, on forces from r²SCAN+U", "program": "The DFT code, and phono3py 4.13, with our own scripts for the force constants, the four-phonon rates and the isotopes' scattering", "known_error": "In our test of r²SCAN near 300 K on 44 crystals that are bonded in three dimensions, it lay typically 13% above single crystals' measured values and 50% above polycrystals', and one in ten was off by a factor of 2. None of those was a metal or a magnet, or held hydrogen. Our first tests had four-phonon rates from the quartic constants alone. With this record's method, on r²SCAN's or r²SCAN+rVV10's forces from the DFT code, 68 crystals' conductivities near 300 K lay a median of 12% above their measured values, and missed them by a factor of 1.3 on average. Most of those have no molecular ion."}, "notes": ["The crystal is taken as perfectly ordered, and any mixing of its elements on one kind of site, as in a solid solution, would usually lower the conductivity, and greatly if their masses differ widely.", "The conductivity is a mean over directions, for the perfect lattice as it is at 0 K, whether or not that survives to this temperature.", "The force constants were fitted to the forces in 36 randomly displaced supercells, with Born charges found by perturbation theory with PBEsol+U, on the crystal as relaxed in that, with a U of 3.5 eV on Fe and 3.9 eV on Mn.", "The forces are those of the antiferromagnetic state that was calculated, at 0 K. Heat that the spins carry is left out, and so is their scattering of phonons. That scattering would lower the lattice's part, above all where the spins are disordered. In our test at 300 K, MnF₂, MnO and MnTe, and NiO and Fe₂O₃ with a U, came out at 0.7 to 1.4 times their measured conductivities, but Cr₂O₃ at 3.4 times.", "The strongest bonds set the cubic forces' share, which says little of a loosely held atom.", "The carriers' medians are weighted by the heat that each mode carries, and that of the free path needn't be the product of the other two. These medians follow whichever modes still carry the heat, so more scattering can raise them.", "Branches are counted from the lowest at each wavevector.", "The phonons' mesh has 150 wavevectors, and a listed mode's share of the heat is that of all its equivalent wavevectors together. The modes nearest Γ also stand for the longer waves that the mesh misses, so their shares, and those of the lowest frequencies, depend on the mesh. The four-phonon rates are sampled at random, so the lifetime and share of a mode that is scattered mostly that way can be far off.", "Tunnelling between branches is in the conductivity, and is left out of the shares of the heat and of the medians.", "An element's sites are numbered in the order in which the structure lists them.", "The heat capacity and the diffusivity too are the vibrations' alone.", "Wavevectors q are in the reciprocal axes of the conventional cell.", "The remaining notes are on the crystal's structure and ground state.", "In our tests on oxides, the gap in r²SCAN with a U missed measured ones by 0.5 eV on average, and was about as often too wide as too narrow.", "r²SCAN+U can choose the wrong magnetic order, or give one to a crystal that really has none."], "values": {"conductivity_W_per_m_K": 1.3, "conductivity_by_axis_W_per_m_K": {"a": 1.2, "b": 1.4, "c": 1.3}, "principal_conductivities_W_per_m_K": [1.2, 1.4, 1.4], "isotopically_pure_conductivity_W_per_m_K": 1.3, "conductivity_in_100_nm_grains_W_per_m_K": 1.3, "conductivity_by_axis_within_one_100_nm_grain_W_per_m_K": {"a": 1.1, "b": 1.3, "c": 1.2}, "frequency_below_which_heat_is_carried_in_100_nm_grains_cm-1": {"50%": 88, "90%": 267}, "percent_of_heat_by_the_lowest_three_branches_in_100_nm_grains": 34, "lattice_thermal_diffusivity_mm2_per_s": 0.62, "isochoric_heat_capacity_MJ_per_m3_K": 2.14, "heat_carriers": {"median_free_path_nm": 3.3, "median_speed_km_per_s": 1.7, "median_lifetime_ps": 2.1, "percent_of_heat_capacity_that_carries_half_the_heat": 3.4}, "frequency_below_which_heat_is_carried_cm-1": {"50%": 86, "90%": 250}, "percent_of_heat_by_frequency_cm-1": {"0 to 100": 59, "100 to 200": 25, "200 to 300": 7, "300 to 400": 2, "400 to 500": 1, "500 to 600": 2, "over 600": 4}, "percent_of_heat_by_branch": {"1": 13, "2": 18, "3": 6, "4": 6, "5": 4, "6": 5, "7 to 108": 48}, "modes_that_carry_the_most_heat": [{"branch": 2, "at": "q = (1/3, 0, −1/5)", "equivalent_wavevectors": 2, "frequency_cm-1": 31, "speed_km_per_s": 3.2, "lifetime_ps": 12, "percent_of_heat": 3.6}, {"branch": 1, "at": "q = (0, 1/5, 0)", "equivalent_wavevectors": 2, "frequency_cm-1": 23, "speed_km_per_s": 2.9, "lifetime_ps": 11, "percent_of_heat": 2.4}, {"branch": 2, "at": "q = (0, 0, 1/5)", "equivalent_wavevectors": 2, "frequency_cm-1": 33, "speed_km_per_s": 4.0, "lifetime_ps": 6.2, "percent_of_heat": 2.3}, {"branch": 2, "at": "q = (0, 1/5, 1/5)", "equivalent_wavevectors": 4, "frequency_cm-1": 33, "speed_km_per_s": 3.0, "lifetime_ps": 5.6, "percent_of_heat": 2.2}, {"branch": 1, "at": "q = (0, 0, 1/5)", "equivalent_wavevectors": 2, "frequency_cm-1": 24, "speed_km_per_s": 3.0, "lifetime_ps": 10.0, "percent_of_heat": 2.1}, {"branch": 2, "at": "q = (0, 1/5, 0)", "equivalent_wavevectors": 2, "frequency_cm-1": 34, "speed_km_per_s": 4.0, "lifetime_ps": 4.9, "percent_of_heat": 1.9}, {"branch": 2, "at": "q = (1/3, 1/5, 0)", "equivalent_wavevectors": 4, "frequency_cm-1": 43, "speed_km_per_s": 3.5, "lifetime_ps": 2.8, "percent_of_heat": 1.6}, {"branch": 2, "at": "q = (1/3, 1/5, −1/5)", "equivalent_wavevectors": 4, "frequency_cm-1": 37, "speed_km_per_s": 3.4, "lifetime_ps": 2.8, "percent_of_heat": 1.5}], "heat_capacity_weighted_anharmonic_linewidth_percent_of_frequency": 2.9, "cubic_forces_at_classical_thermal_displacements_percent_of_harmonic": 13, "four_phonon_percent_of_heat_carrying_phonons_scattering": 31, "tunnelling_percent_of_conductivity": 33}, "structure": {"cell": {"a": 12.066, "b": 8.459, "c": 10.008, "beta": 119.17}, "sites": [["Mn", "4e", 0, 0.5479, 0.25], ["Fe", "4c", 0.25, 0.25, 0], ["P", "8f", 0.0086, 0.232, 0.476], ["P", "8f", 0.194, 0.0043, 0.6977], ["O", "8f", 0.0393, 0.3722, 0.4135], ["O", "8f", 0.0471, 0.2538, 0.9193], ["O", "8f", 0.0826, 0.1183, 0.163], ["O", "8f", 0.1342, 0.1271, 0.5594], ["O", "8f", 0.2031, 0.4207, 0.8183], ["O", "8f", 0.2285, 0.0808, 0.8453]], "relaxed_in": "r²SCAN+U (U = 1.7 eV on Mn and 2.5 eV on Fe)", "starting_structure": "a guess, made by putting other elements into another crystal's structure, and relaxing or resizing it with learned potentials"}, "ground_state": {"method": "r²SCAN+U", "program": "dft", "energy_above_hull_meV_per_atom": 0, "magnetic_order": "antiferromagnetic"}, "notes_on_the_results": {"notes": ["The isotopes' scattering is by Tamura's formula, with each atom's density of modes from our own sum over 9,259 wavevectors, in place of phono3py's widths.", "The four-phonon rates are our own sum of the golden rule. Beside the quartic constants, their amplitude has the cubic ones in second order, which cancel much of the quartic term where stiff bonds swing.", "Resonances, which the three-phonon rates already count, are subtracted from the four-phonon ones, and a rate that then falls below zero is set to zero.", "The direction of the lowest principal value lies 8° from a.", "The conductivity along a may not be converged, since the mesh of phonons has no more wavevectors along a than the coarser one that checks it.", "The conductivity would be 57% higher without four-phonon scattering, and unchanged in the relaxation-time approximation.", "Our own correction for the longest sound waves, which phono3py's mesh samples poorly, gives 8% of the conductivity.", "The grains' walls are taken to scatter every phonon. The conductivity in grains includes 0.44 W/(m K) of tunnelling, which was calculated again with the walls' scattering added to the modes' widths. The values by axis within one grain include tunnelling.", "Tunnelling isn't calculated again for the mean values without four-phonon scattering and with one isotope of each element, but is held at 0.44 W/(m K).", "By the fitted force constants, the lowest optical mode at Γ is 49 cm⁻¹, with 95% of its kinetic energy on O (41% on O4 and 36% on O3); and the lowest mode of the waves that double the cell, at the zone-boundary point q = (1, 0, 0), is 32 cm⁻¹, with 81% of its kinetic energy on O (30% on O4 and 29% on O3). Under 40 cm⁻¹ the fit can be off by tens of cm⁻¹, and can hide a weak instability. A mode can be low because its atoms are heavy, so these shares needn't show which atom is held most loosely.", "A separate calculation of its harmonic spectrum, by frozen waves, found no imaginary mode at its own wavevectors."]}, "run_times": {"this_property": ["Drawing of randomly displaced supercells: 9 s on 4 vCPUs (Intel Xeon).", "r²SCAN+U single point, 40 runs (spin-polarised): from 34 s (216 atoms, 1 k-point) to 9.2 min (360 atoms, 2 k-points) on 16 vCPUs, summing to 2.0 h.", "PBEsol+U single point, 3 runs (72 atoms, spin-polarised): from 11 s (18 k-points) to 56 s (48 k-points) on 16 vCPUs, summing to 85 s.", "PBEsol+U search for the lowest filling of the orbitals (72 atoms, 4 k-points, spin-polarised, light settings): 87 s on 16 vCPUs (Intel Xeon).", "PBEsol+U relaxation (72 atoms, 18 k-points, spin-polarised, 9 steps): 34 s on 16 vCPUs (AMD EPYC).", "PBEsol+U single point with band energies, 2 runs (72 atoms, 48 k-points, spin-polarised): 64 s (bands at 16 k-points) and 1.8 min (bands at 27 k-points) on 16 vCPUs (Intel Xeon).", "PBEsol+U DFPT permittivity and Born charges with their ground state (72 atoms, 18 k-points, further k-points of its own for the field's response, spin-polarised): 4.2 min on 16 vCPUs (AMD EPYC).", "phono3py and our own script, phonon Boltzmann transport with three-phonon scattering and randomly sampled four-phonon processes, after a fit of force constants to given forces (36 atoms, 150 three-phonon q-points): 28 min on 16 vCPUs (AMD EPYC).", "Together these used 42 vCPU-hours."]}}